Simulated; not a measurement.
{"formula": "ZrNbN2", "space_group": "Pbcm", "property": "orbital make-up of the electronic states", "method": {"name": "r²SCAN, with Löwdin's projections of the states", "program": "our DFT code", "known_error": "In our tests on 61 crystals, our DFT code and VASP agreed within 0.05 eV on a centre and 1 point on a share nine times in ten, but another choice of orbitals often changes a share by 10 to 60% of itself, and typically moves a centre by 0.1 eV, or by 0.3 for an early metal's d and 0.7 for a metal's p."}, "notes": ["Our DFT code projects the states on free atoms' orbitals, made orthogonal by Löwdin's method, and our own script averages over energy, so counts and shares are approximate.", "A shell's centre is the mean energy of the middle 80% of its filled states, over all its element's atoms, and its marks are the means around their 10% and 90% points. Its count includes its share of the bonds, so a formally empty shell has one too.", "What a shell has below the lowest energy that is counted, as in the 2s bands of N, O and F, is left out, so its count can be short.", "Energies are from the Fermi level, and states are counted down to −12 eV. A shell may have gaps between its marks, so its centre is a mean and needn't be a level. Weight in a distant band can pull a mark far out, and the centre too.", "Densities of states are of both spins, and are converged to about 5%, except beside narrow peaks and in dips. Those at the Fermi level are averaged over about 0.1 eV, so beside a steep edge they take in its tail.", "The rest of the states lies in shells that aren't named, such as most elements' outer s, or in no orbital, as between the atoms. Most metals' empty p shells aren't projected on, so their neighbours' counts and shares take in part of that weight."], "structure": {"cell": {"a": 6.158, "b": 5.322, "c": 5.528}, "sites": [["Zr", "4d", 0.1286, 0.0823, 0.25], ["Nb", "4d", 0.3791, 0.586, 0.25], ["N", "4c", 0.382, 0.25, 0], ["N", "4c", 0.8672, 0.25, 0]], "relaxed_in": "r²SCAN", "starting_structure": "a calculated one from the Alexandria database"}, "values": {"filled_shells": {"Zr 4d": {"electrons_per_atom": 2.5, "centre_eV": -4.02, "lower_mark_eV": -6.7, "upper_mark_eV": -0.7}, "Nb 4d": {"electrons_per_atom": 3.5, "centre_eV": -3.79, "lower_mark_eV": -6.8, "upper_mark_eV": -0.5}, "N 2p": {"electrons_per_atom": 4.1, "centre_eV": -5.23, "lower_mark_eV": -6.9, "upper_mark_eV": -3.2}}, "states_at_the_fermi_level_per_eV_per_atom": 0.32, "mean_states_per_eV_per_atom_in_ranges_from_the_fermi_level": {"−1.5 to 0 eV": 0.32, "−0.3 to 0 eV": 0.28, "0 to 0.3 eV": 0.35, "0 to 1.5 eV": 0.24}, "shares_at_the_fermi_level_percent": {"Nb 4d": 48, "Zr 4d": 34, "N 2p": 13, "the rest": 5}, "states_at_the_fermi_level_per_eV_per_atom_of_its_element": {"Zr 4d": 0.43, "Nb 4d": 0.61, "N 2p": 0.08}}, "ground_state": {"method": "r²SCAN", "program": "our DFT code", "energy_above_hull_meV_per_atom": 65, "magnetic_order": "none"}, "notes_on_the_results": {"notes": ["Within 1.5 eV of the Fermi level the density of states, per eV and atom and averaged over about 0.1 eV, is highest (0.42) at −0.45 eV. It stays above half of that from −2.33 to +0.93 eV, which reaches beyond those 1.5 eV. Within 1.5 eV of the Fermi level it is lowest (0.14) at +1.25 eV."]}, "run_times": {"this_property": ["Our DFT code, r²SCAN single point with density of states (16 atoms, 294 k-points, 1,716-point k-mesh for the density of states): 47 s on 16 vCPUs (Intel Xeon)."]}}